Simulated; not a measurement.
{"property": "XPS core-level shifts at a defect", "host": "α-Al₂O₃", "formula": "Al2O3", "space_group": "R-3c", "defect": "Ge on a site of Al next to Mg on a site of Al", "symbol": "Ge_Al–Mg_Al(0)", "charge": 0, "series": ["Core-level shifts of Ge in α-Al₂O₃", "Core-level shifts of Mg in α-Al₂O₃", "Core-level shifts of the host's atoms around a guest on a site of Al next to Mg on a site of Al in α-Al₂O₃"], "method": "Every value is calculated by DFT, and not measured, in the plane-wave PAW program VASP 6.6.1. The cell has 190 sites, on a lattice from r²SCAN in our DFT code, with one mean-value k-point, a cutoff of 410 eV, a finer grid for the density than usual and the PAW files Al_GW, Ge_d_GW, Mg_GW and O. The start is the lowest state of this charge in an earlier search of many sites, shapes and spins, in r²SCAN and HSE06. Its relaxation is in the meta-GGA r²SCAN, as a closed shell. That state's bonds, charges and core levels are used to choose at most three atoms, within 5.5 Å of the defect. On that structure, r²SCAN, the screened hybrid HSE06 and the GGA PBEsol give each one's binding energy as the difference of two total energies (ΔSCF), without and with a whole core hole. Its electron leaves the cell, the valence electrons relax, and the atoms and the other core electrons are held. The hole has no spin, and there is no spin–orbit coupling. Such an energy holds a constant of the PAW file, so only its shift is given, from a reference in the same supercell. Our own code aligns each cell with the perfect one by its far atoms' core levels, and takes out the potential of a charged defect's images, as Kumagai and Oba's point charges (Phys. Rev. B 89, 195205) in the crystal's calculated static permittivity. Bader charges are from critic2, with the smooth valence density summed in the whole density's basins, so they can differ from all-electron ones. The warm-ups start from neutral atoms' density, which in a charged cell draws a harmless warning from VASP's mixer (BRMIX).", "definitions": "A positive shift is to a higher binding energy. It's that between two peaks of one sample, with one Fermi level, in the limit of few defects. A defect that moves the Fermi level also moves all the peaks together, which isn't counted. A charged defect's own potential is counted, with no screening by free carriers or by a nearby defect of the other sign. The initial-state part is from the Kohn–Sham core level in the ground state, and the screening part is the rest, which is negative where the electrons screen the hole better than at the reference. The final state is the one that an SCF with a closed shell reached, and there are no satellites, widths or intensities. Few atoms lie beside a dilute defect, so a shift doesn't show that its peak could be seen. A small v is a vacancy.", "lab_check": "This method missed its lab check, whose mark was a mean miss of 25%. On 36 shifts of a host's atom with one or two known bonds changed, r²SCAN's mean miss was 0.63 eV, or 56% of the measured shifts' mean size (59% in HSE06 and 52% in PBEsol). Of the 34 that were measured at 0.3 eV or more, it gave 33 the right sign and 1 almost no shift, but it gave the smaller shift of Si–H in silicon the wrong sign. All are lines of O, C, Si, Ge or As, so no metal's line was checked, and none was measured at a lone defect in a bulk crystal. They are of the same bond at a surface, at an interface or in a film, where its strain, screening and charge differ. Our shift was too large in 13 of the 14 where our defect was charged (mostly O–H), and too small in 15 of the 22 where it was neutral. On 6 shifts between two forms of a guest, mostly in heavily doped or implanted samples, r²SCAN's mean miss was 2.55 eV (89%), with every sign right. Most of that miss is from two shifts in SiO₂ between forms of opposite charge, which it made about 2.5 times too large.", "known_error": "In our tests in r²SCAN, a cell about twice as large moved 35 shifts at 16 charged defects by a mean 0.02 eV (1.5% of their mean size) and at most 0.08, and 12 shifts at 6 neutral ones by a mean 0.04 eV (6%) and at most 0.15, at a deep defect in silicon. A cutoff of 600 eV with harder PAW files for the light elements moved 20 shifts by a mean 0.01 eV (0.7%). Like atoms' core levels in the perfect cells differ by up to 0.04 eV, and mostly by under 0.01, so a shift of under 0.1 eV means little. Searching 61 defects again, with three times the random moves, found a lower state at 7 of their 183 stable charges (4%).", "notes": ["In our test on one pair of gas molecules, the frozen core of this PAW file for Mg made the Mg 2p shift 13% larger than all-electron ΔSCF's in PySCF."], "lines": [{"line": "Ge 2p", "atom": "Ge1", "which": "the defect's own Ge", "neighbours_in_r²SCAN": "6 O at 1.88 to 1.92 Å", "Bader_charge_in_r²SCAN_e": 2.53, "against": "the line of Ge_Al(+1) in the same crystal", "shift_eV": {"r²SCAN": -0.56, "HSE06": -0.56, "PBEsol": -0.54}, "agreement_between_methods": "The three methods agree on the sign. They span 0.02 eV, or 4% of their mean size.", "parts_in_r²SCAN_eV": {"initial_state": -0.57, "screening": 0.01}, "alignment_and_images_included_in_r²SCAN_eV": -0.36, "reference_sites_in_r²SCAN": [{"neighbours": "6 O at 1.85 to 1.96 Å", "Bader_charge_e": 2.52}]}, {"line": "Mg 2p", "atom": "Mg2", "which": "the defect's own Mg", "neighbours_in_r²SCAN": "6 O at 1.93 to 2.13 Å", "Bader_charge_in_r²SCAN_e": 1.67, "against": "the line of Mg_Al(-1) in the same crystal", "shift_eV": {"r²SCAN": 0.59, "HSE06": 0.59, "PBEsol": 0.57}, "agreement_between_methods": "The three methods agree on the sign. They span 0.02 eV, or 3% of their mean size.", "parts_in_r²SCAN_eV": {"initial_state": 0.59, "screening": 0.0}, "alignment_and_images_included_in_r²SCAN_eV": 0.34, "reference_sites_in_r²SCAN": [{"neighbours": "6 O at 1.95 to 2.09 Å", "Bader_charge_e": 1.66}]}, {"line": "O 1s", "atom": "O6", "which": "the O whose bonds the defect changes most, or one of several such, which is on or near a site of its own, 1.9 Å from the nearest part of the defect", "neighbours_in_r²SCAN": "2 Al at 1.84 to 1.88 Å, 1 Ge at 1.92 Å and 1 Mg at 2.13 Å", "Bader_charge_in_r²SCAN_e": -1.55, "against": "the line of O in the perfect crystal", "shift_eV": {"r²SCAN": 0.01, "HSE06": 0.02, "PBEsol": 0.0}, "agreement_between_methods": "The three methods agree that it's within 0.1 eV of zero. They span 0.02 eV.", "parts_in_r²SCAN_eV": {"initial_state": 0.22, "screening": -0.21}, "alignment_and_images_included_in_r²SCAN_eV": -0.03, "reference_sites_in_r²SCAN": [{"neighbours": "4 Al at 1.86 to 1.97 Å", "Bader_charge_e": -1.68}]}], "structure_in_r²SCAN": {"shape": "One Ge lies on a 6-fold site of Al, with 6 O at 1.88 to 1.92 Å. One Mg lies on a 6-fold site of Al, with 6 O at 1.93 to 2.13 Å. Those two atoms are 2.71 Å apart.", "largest_force_eV_per_Å": 0.02, "triplet_above_the_closed_shell_at_this_structure_and_k_point_eV": 6.76, "nearest_and_most_shifted_atoms": {"columns": "atom, x, y and z (Å from the defect's middle), Bader charge (e), and initial-state shift (eV; Al 2p, Ge 2p, Mg 2p and O 1s) from its own site in the perfect crystal, or for one of the defect's own atoms from its reference", "rows": ["Ge1 0.000 0.000 1.357 +2.53 -0.57", "Mg2 0.000 0.000 -1.357 +1.67 +0.59", "O3 -0.736 1.474 2.261 -1.55 +0.69", "O4 1.644 -0.099 2.261 -1.55 +0.69", "O5 -0.908 -1.374 2.261 -1.55 +0.69", "O6 0.748 1.301 0.152 -1.55 +0.22", "O7 -1.501 -0.003 0.152 -1.55 +0.22", "O8 0.753 -1.298 0.152 -1.55 +0.22", "O9 1.775 0.129 -2.103 -1.66 -0.62", "O10 -1.000 1.472 -2.103 -1.66 -0.62", "O11 -0.776 -1.602 -2.103 -1.66 -0.62", "Al12 2.384 1.359 -0.762 +2.52 -0.03", "Al13 -0.015 -2.745 -0.762 +2.52 -0.03", "Al14 -2.370 1.385 -0.762 +2.52 -0.03", "Al15 0.004 2.793 0.938 +2.52 +0.04", "Al16 2.416 -1.400 0.938 +2.52 +0.04"]}, "references": {"Ge_Al(+1)": "One Ge lies on a 6-fold site of Al, with 6 O at 1.85 to 1.96 Å.", "Mg_Al(-1)": "One Mg lies on a 6-fold site of Al, with 6 O at 1.95 to 2.09 Å."}, "primitive_cell_Å": ["-4.7596 0.0000 0.0000", "2.3798 -4.1219 0.0000", "-2.3798 1.3740 4.3321"], "supercell_matrix": [[-2, -3, -1], [0, 2, -1], [3, 0, -1]], "nearest_image_Å": 12.7}, "run_times": ["r²SCAN relaxation in VASP, with core levels and a triplet's single point, 3 runs (190 atoms): 496 to 1,007 s each on 16 vCPUs (AMD EPYC).", "r²SCAN relaxation of the perfect cell in VASP, with core levels (190 atoms): 185 s on 16 vCPUs (Intel Xeon).", "r²SCAN single point in VASP, and its Bader charges in critic2, 4 runs (190 atoms): 328 to 479 s each on 16 vCPUs (AMD EPYC, Intel Xeon).", "r²SCAN single points without a core hole and with each, in VASP, from a semilocal warm-up, 4 runs (190 atoms): 386 to 1,022 s each on 16 vCPUs (AMD EPYC, Intel Xeon).", "HSE06 single point without a core hole, in VASP, from a semilocal warm-up, 4 runs (190 atoms): 898 to 1,348 s each on 16 vCPUs (AMD EPYC, Intel Xeon).", "HSE06 single point with a core hole, in VASP, from a semilocal warm-up, 6 runs (190 atoms): 993 to 1,325 s each on 16 vCPUs (AMD EPYC, Intel Xeon).", "PBEsol single points without a core hole and with each, in VASP, from a semilocal warm-up, 4 runs (190 atoms): 163 to 531 s each on 16 vCPUs (AMD EPYC, Intel Xeon).", "PBEsol single point without a core hole, in VASP, from a semilocal warm-up (190 atoms): 137 s on 16 vCPUs (AMD EPYC)."]}